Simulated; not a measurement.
{"reaction": "Si(iBu)F3 → SiHF3 + Me2C=CH2", "what": "β-Hydride elimination from iBu in trifluoro(isobutyl)silane, in the gas", "ligands": {"iBu": "isobutyl"}, "about": "Each species is calculated as one uncharged molecule in vacuum, in its lowest form found, whatever its form in a real solid, liquid or vapour. Molecules are chosen to fill series, and some have never been made.", "series": ["β-Hydride elimination from X in SiF3X, in the gas", "β-Hydride elimination from iBu in Si(iBu)Z3, in the gas"], "method": {"program": "The DFT code, in Gaussian basis sets, with all electrons and scalar relativity (X2C).", "structures": "Shapes, conformers and spins were searched with the learned potential OrbMol-v2. The lowest few of each spin were then relaxed in PBE0-D3(BJ), which also gave the harmonic vibrations. That used x2c-TZVPPall on C and H, and the energies' basis on other atoms.", "energies": "Single points on those structures, each with a search for lower electronic states, in x2c-TZVPPall (quadruple zeta from K on) with added diffuse functions, and with no counterpoise correction. Open shells are unrestricted, and so is a singlet where that lowers it. Each species has the spin that is lowest in ωB97M-V, which is the main method. ωB97M(2) is a double hybrid.", "CCSD(T)": "On restricted Hartree–Fock orbitals, in x2c-TZVPPall, plus MP2's change on going to x2c-QZVPPall with added diffuse functions. Hf to Hg instead have cc-pwCVTZ-PP and cc-pwCVQZ-PP, with core potentials. The valence is correlated, with any shells just under it, and the rest is frozen. It isn't extrapolated to a complete basis.", "thermal_terms": "An ideal gas at 1 bar, of rigid rotors with PBE0-D3(BJ)'s unscaled harmonic vibrations. The entropy of modes under about 100 cm⁻¹ is damped by Grimme's formula. Only one conformer counts, so entropies and free energies of floppy molecules are rough. All the methods share these terms, and the spin–orbit shift.", "charges_and_bond_orders": "Intrinsic charges and spin populations come from the DFT code's own form of intrinsic atomic orbitals, and bond orders are Wiberg–Mayer indices in similar orbitals.", "spin_orbit_coupling": "Only degenerate radicals' first-order lowering is counted, from their PBE0 orbitals, or for a free atom from the DFT code's built-in PBE atom."}, "check_against_measurements": "This kind of step is unchecked, as the check had no such case. On 16 measured enthalpies of reductive elimination (of H2, CH4, SiH4 or a halogen, mostly from groups 13 and 14), ωB97M-V is off by a mean of 11 kJ/mol (3.7%), and passes the marks that were set beforehand.", "check_of_the_search": "Of 139 random reactions that were searched again, with 2.5 times the effort and other random starts, 0 of 263 species and 2 of 32 saddles came out over 4 kJ/mol lower. The largest fall in a barrier was 41 kJ/mol (13%). The reaction enthalpies moved by a mean of 0.1 kJ/mol (0.04%). That leaves out 1 whose repeat hadn't ended.", "products_less_reactants": {"enthalpy_at_298_K_kJ_per_mol": {"ωB97M-V": 125.6, "PBE0-D3(BJ)": 133.5, "r²SCAN-D4": 126.2, "ωB97M(2)": 123.9, "CCSD(T)": 118.9}, "agreement": "The 5 values agree on its sign. They span 15 kJ/mol, or 12% of ωB97M-V's.", "its_parts_kJ_per_mol": {"ωB97M-V electronic energy": 140.2, "spin–orbit shift": 0.0, "PBE0-D3(BJ) zero-point energy": -15.7, "heating to 298 K": 1.2}, "PBE0-D3(BJ)_entropy_at_298_K_J_per_mol_K": 158, "ωB97M-V_Gibbs_energy_at_1_bar_kJ_per_mol": {"298 K": 78, "500 K": 45, "700 K": 11}, "D3(BJ)_dispersion's_part_of_PBE0's_value_kJ_per_mol": 11.7}, "barrier": {"path": "One step, in the reactant's spin, in which a hydrogen moves from the ligand's β carbon to the centre, through a four-membered ring. No other mechanism was searched, and one may be faster.", "search": "It's the lowest found in 16 tries with the learned potential OrbMol-v2, refined in PBE0-D3(BJ). Only the potential's own saddle, which lies close by, was followed downhill to both sides.", "check_against_measurements": "This reaction counts as unchecked, as the check had too few cases like it. A check on 9 measured activation energies (of β-hydride elimination from alkyls of B, Al and Ga, and of the decay of SiH4, Si2H6 and GeH4) missed its marks, as only 5 gave a saddle in PBE0. With ωB97M-V added for such saddles, 9 of the same cases give one, and ωB97M-V is off by a mean of 10 kJ/mol (6.3%), and most on Si2H6, whose saddle lies under its products. Its changes between like molecules are 83% off, and too few are clear for a verdict.", "from_the_separate_reactants_to_the_saddle_without_tunnelling": {"enthalpy_at_298_K_kJ_per_mol": {"ωB97M-V": 298.1, "PBE0-D3(BJ)": 292.4, "r²SCAN-D4": 281.0, "ωB97M(2)": 306.8, "CCSD(T)": 313.7}, "agreement": "The 5 values agree on its sign. They span 33 kJ/mol, or 11% of ωB97M-V's.", "its_parts_kJ_per_mol": {"ωB97M-V electronic energy": 312.1, "spin–orbit shift": 0.0, "PBE0-D3(BJ) zero-point energy": -13.0, "heating to 298 K": -1.0}, "PBE0-D3(BJ)_entropy_at_298_K_J_per_mol_K": -14, "ωB97M-V_Gibbs_energy_at_1_bar_kJ_per_mol": {"298 K": 302, "500 K": 305, "700 K": 307}, "D3(BJ)_dispersion's_part_of_PBE0's_value_kJ_per_mol": -2.3}, "saddle_in_PBE0-D3(BJ)": {"imaginary_wavenumber_cm⁻¹": 538, "breaking": [{"bond": "C–H", "length_Å": 1.883, "order": 0.13}, {"bond": "Si–C", "length_Å": 2.036, "order": 0.45}], "forming": [{"bond": "Si–H", "length_Å": 1.568, "order": 0.58}], "moving_hydrogen's_intrinsic_charge_e": -0.24, "centre's_intrinsic_charge_e": 1.77, "atoms_Å": "Si 0.000 0.000 0.000; C 1.610 1.621 2.259; C 1.113 1.887 0.884; C 2.075 2.451 -0.098; C -0.260 1.920 0.625; H 0.924 0.995 2.825; H 2.601 1.171 2.253; H 1.673 2.595 2.759; H 1.524 0.130 0.346; H 1.700 2.385 -1.118; H 2.188 3.512 0.154; H 3.051 1.974 -0.032; H -0.614 2.449 -0.253; H -0.951 1.846 1.458; F -1.593 -0.061 -0.335; F -0.094 -1.123 1.151; F 0.437 -0.174 -1.541"}}, "rates": {"method": "Transition-state theory for this one path, with no tunnelling or recrossing. It's capped where the step or its reverse would outrun the collisions of hard spheres 5 Å across. It's the forward rate alone, in the high-pressure limit, so a small molecule at a reactor's pressure can be far slower, and a surface far faster. The rates aren't checked against measurements, and an error of 10 kJ/mol changes one 8-fold at 300 °C. The methods share their entropies, whose error can be tenfold too, and isn't in the spread.", "200 °C": {"log10_of_the_rate_per_s": {"ωB97M-V": -20.6, "PBE0-D3(BJ)": -20.0, "r²SCAN-D4": -18.7, "ωB97M(2)": -21.6, "CCSD(T)": -22.3}, "spread_across_methods_in_powers_of_ten": 3.6, "in_ωB97M-V": {"set_by": "the saddle", "ΔH_kJ_per_mol": 298, "log10_of_the_prefactor_of_exp(−ΔH/RT)_per_s": 12.3}}, "300 °C": {"log10_of_the_rate_per_s": {"ωB97M-V": -14.8, "PBE0-D3(BJ)": -14.2, "r²SCAN-D4": -13.2, "ωB97M(2)": -15.5, "CCSD(T)": -16.2}, "spread_across_methods_in_powers_of_ten": 3.0, "in_ωB97M-V": {"set_by": "the saddle", "ΔH_kJ_per_mol": 298, "log10_of_the_prefactor_of_exp(−ΔH/RT)_per_s": 12.4}}, "400 °C": {"log10_of_the_rate_per_s": {"ωB97M-V": -10.6, "PBE0-D3(BJ)": -10.2, "r²SCAN-D4": -9.3, "ωB97M(2)": -11.3, "CCSD(T)": -11.8}, "spread_across_methods_in_powers_of_ten": 2.5, "in_ωB97M-V": {"set_by": "the saddle", "ΔH_kJ_per_mol": 298, "log10_of_the_prefactor_of_exp(−ΔH/RT)_per_s": 12.5}}}, "species": [{"species": "Si(iBu)F3", "name": "trifluoro(isobutyl)silane", "formula": "C4H9F3Si", "spin": "singlet", "starts_relaxed": {"by the learned potential": 24, "by DFT, until clearly higher": 3}, "in_PBE0-D3(BJ)": {"bonds_to_the_centre": [{"ligand": "iBu", "count": 1, "distances_Å": {"Si–C": 1.836}, "bond_order": 0.86, "relaxed_force_constant_N_per_m": 318, "ligand's_intrinsic_charge_e": -0.27}, {"ligand": "F", "count": 3, "distances_Å": {"Si–F": 1.581}, "bond_order": 0.69, "relaxed_force_constant_N_per_m": 563, "ligand's_intrinsic_charge_e": -0.55}], "angles_degrees": {"C–Si–F": [111, 112, 113], "F–Si–F": [106, 107]}, "centre's_charge_e": {"intrinsic": 1.92, "Bader": 3.2}, "dipole_moment_D": 2.7, "highest_filled_level_eV": -9.27, "orbital_gap_eV": 8.94, "zero_point_energy_kJ_per_mol": 346.0, "entropy_at_298_K_J_per_mol_K": 410, "strongest_harmonic_infrared_bands_[cm⁻¹,km/mol]": [[893, 181], [956, 290], [978, 49], [3115, 53], [3124, 53]], "atoms_Å": "Si 0.000 0.000 0.000; C 2.278 1.928 2.960; C 2.017 1.101 1.710; C 2.828 1.628 0.535; C 0.515 1.071 1.400; H 1.724 1.541 3.818; H 3.339 1.928 3.216; H 1.972 2.967 2.805; H 2.339 0.073 1.911; H 2.717 1.008 -0.357; H 2.515 2.643 0.273; H 3.891 1.660 0.782; H 0.155 2.086 1.196; H -0.042 0.728 2.278; F -1.553 -0.289 0.045; F 0.734 -1.400 0.035; F 0.297 0.632 -1.418"}}, {"species": "SiHF3", "name": "trifluorosilane", "formula": "HF3Si", "spin": "singlet", "starts_relaxed": {"by the learned potential": 16, "by DFT, until clearly higher": 3}, "in_PBE0-D3(BJ)": {"bonds_to_the_centre": [{"ligand": "H", "count": 1, "distances_Å": {"Si–H": 1.46}, "bond_order": 0.88, "relaxed_force_constant_N_per_m": 318, "ligand's_intrinsic_charge_e": -0.18}, {"ligand": "F", "count": 3, "distances_Å": {"Si–F": 1.573}, "bond_order": 0.69, "relaxed_force_constant_N_per_m": 591, "ligand's_intrinsic_charge_e": -0.55}], "angles_degrees": {"F–Si–F": [108], "F–Si–H": [111]}, "centre's_charge_e": {"intrinsic": 1.83, "Bader": 3.2}, "dipole_moment_D": 1.34, "highest_filled_level_eV": -11.26, "orbital_gap_eV": 11.25, "zero_point_energy_kJ_per_mol": 47.0, "entropy_at_298_K_J_per_mol_K": 278, "strongest_harmonic_infrared_bands_[cm⁻¹,km/mol]": [[414, 66], [828, 40], [849, 79], [992, 492], [2356, 57]], "atoms_Å": "Si 0.000 0.000 0.000; H 1.068 -0.788 -0.609; F 0.428 1.508 0.130; F -0.339 -0.542 1.437; F -1.306 -0.068 -0.873"}}, {"species": "Me2C=CH2", "name": "isobutene", "formula": "C4H8", "smiles": "C=C(C)C", "spin": "singlet"}], "run_times": ["search over shapes, conformers and spins, with the learned potential OrbMol-v2, 3 runs (5 to 17 atoms): 10 to 33 s each on 4 vCPUs (AMD EPYC, Intel Xeon).", "PBE0-D3(BJ) relaxations and vibrations, in the DFT code (17 atoms): 110 s on 8 vCPUs (AMD EPYC).", "single points in four functionals, with PBE0's charges and bond orders, in the DFT code, 2 runs (17 atoms): 79 s each on 8 vCPUs (AMD EPYC).", "PBE0-D3(BJ) relaxations and vibrations, in the DFT code, 2 runs (5 to 12 atoms): 16 to 36 s each on 4 vCPUs (AMD EPYC).", "single points in four functionals, with PBE0's charges and bond orders, in the DFT code, 2 runs (5 to 12 atoms): 15 to 53 s each on 4 vCPUs (AMD EPYC).", "CCSD(T) in a triple-zeta basis, and MP2 in a quadruple-zeta one, in the DFT code, 2 runs (17 atoms): 247 to 250 s each on 16 vCPUs (AMD EPYC).", "CCSD(T) in a triple-zeta basis, and MP2 in a quadruple-zeta one, in the DFT code (5 atoms): 9 s on 4 vCPUs (AMD EPYC).", "CCSD(T) in a triple-zeta basis, and MP2 in a quadruple-zeta one, in the DFT code (12 atoms): 16 s on 8 vCPUs (AMD EPYC).", "search for the saddle point, with the learned potential OrbMol-v2 (17 atoms): 150 s on 4 vCPUs (AMD EPYC).", "PBE0-D3(BJ) saddle search and vibrations, in the DFT code (17 atoms): 79 s on 8 vCPUs (AMD EPYC)."]}